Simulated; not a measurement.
{"formula": "BaIr2Sn4", "space_group": "Pnma", "property": "electric field gradients and quadrupole couplings", "method": {"name": "r²SCAN", "program": "dft", "known_error": "These runs use's own PAW data, which differ from the ground state's."}, "notes": ["The gradients are for atoms at rest. Vzz is the tensor's principal value of largest size. A coupling is the size of eQVzz/h, for the isotope's tabulated quadrupole moment Q (Stone, IAEA, INDC(NDS)-0833, 2021). A site's number counts its element's sites in the structure's order.", "Spin–orbit coupling is left out, which can move the gradients at and beside Ir and Sn. In our tests it moved some heavy elements' by next to nothing, and Bi's in Bi₂Se₃ by over half."], "caution": "Some of these results are doubtful; see the notes after them.", "structure": {"cell": {"a": 19.001, "b": 4.582, "c": 7.299}, "sites": [["Ba", "4c", 0.1417, 0.25, -0.0016], ["Ir", "4c", 0.2121, 0.25, 0.5105], ["Ir", "4c", 0.4647, 0.25, 0.7592], ["Sn", "4c", 0.0682, 0.25, 0.4818], ["Sn", "4c", 0.304, 0.25, 0.2168], ["Sn", "4c", 0.3183, 0.25, 0.8064], ["Sn", "4c", 0.47, 0.25, 0.3624]], "relaxed_in": "r²SCAN", "starting_structure": "a calculated one from the Alexandria database"}, "values": {"sites": {"Ba": {"Vzz_1e21_V_per_m2": 6.09, "asymmetry": 0.5, "isotope": "137Ba", "quadrupole_coupling_size_MHz": 34.8, "highest_NQR_line_MHz": 18.1}, "Ir1": {"Vzz_1e21_V_per_m2": 5.14, "asymmetry": 0.12, "Vzz_axis": "at 22° to its shortest bond (to Sn)", "isotope": "191Ir", "quadrupole_coupling_size_MHz": 101, "highest_NQR_line_MHz": 50.8}, "Ir2": {"Vzz_1e21_V_per_m2": -2.32, "asymmetry": 0.1, "Vzz_axis": "towards a neighbouring Sn", "isotope": "191Ir", "quadrupole_coupling_size_MHz": 45.8, "highest_NQR_line_MHz": 22.9}, "Sn1": {"Vzz_1e21_V_per_m2": -11.3, "asymmetry": 0.08}, "Sn2": {"Vzz_1e21_V_per_m2": 14.3, "asymmetry": 0.02}, "Sn3": {"Vzz_1e21_V_per_m2": 8.72, "asymmetry": 0.28}, "Sn4": {"Vzz_1e21_V_per_m2": 15.0, "asymmetry": 0.16}}}, "ground_state": {"method": "r²SCAN", "program": "dft", "energy_above_hull_meV_per_atom": 44, "magnetic_order": "none"}, "notes_on_the_results": {"notes": ["At Ir1, a coarser mesh of k-points changes the gradient by 11%.", "At Ir2, a coarser mesh of k-points changes the gradient by 18%.", "By Löwdin's projections in the DFT code, Ir1's d orbitals hold 8.20 electrons, and dxy + dx²−y² − (dxz + dyz)/2 − dz² is −0.03, with z along the axis of Vzz; Ir2's d orbitals hold 8.19 electrons, and dxy + dx²−y² − (dxz + dyz)/2 − dz² is +0.01, with z along the axis of Vzz. These counts move charge from anions to cations, so they compare only between sites with like neighbours, and to about 0.03 electron. A positive imbalance makes Vzz more positive, but uneven p orbitals, which aren't counted, often outweigh it.", "The gradient at Ir1 and Ir2 is less sure than the known error says.", "At Ba, Sn1, Sn2, Sn3 and Sn4, a coarser mesh of k-points may change the gradient by up to a quarter, or by 0.04 × 10²¹ V/m² where it is small."]}, "run_times": {"this_property": ["r²SCAN single point with electric field gradients (28 atoms, 160 k-points): 2.9 min on 4 vCPUs (Intel Xeon).", "r²SCAN single point with electric field gradients on a coarser k-mesh as a check (28 atoms, 100 k-points): 1.9 min on 4 vCPUs (Intel Xeon).", "r²SCAN single point (28 atoms, 140 k-points): 85 s on 16 vCPUs (Intel Xeon).", "Together these used 42 vCPU-minutes."]}}